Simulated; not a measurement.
{"formula": "UPu4O10", "space_group": "I4/m", "property": "relaxed structure and formation energy", "method": {"name": "r²SCAN+U (U = 1 eV on uranium and 1 eV on Pu)", "program": "dft", "known_error": "On 18 oxides and halides of Np and Pu in our tests, each left out of the fit of its elements' energies, it missed measured formation enthalpies by 0.04 eV per atom on average, but, partly against estimated enthalpies, it put some halides 0.05 to 0.27 too low."}, "notes": ["A learned potential took the relaxation's first steps, and DFT finished it. No distortion of lower symmetry was looked for, except any that an order of spins or orbitals brings, so the crystal may be unstable against one.", "The values with spin–orbit coupling rest on a further run, with no atom moved and the spins started along c. All the others leave it out.", "The hull is built from a list of measured and predicted phases of these elements, in the same method. Most of those were relaxed by a learned potential and then loosely by DFT, which in a few left the potential's cell as it was.", "The energies of the metals with a U, and of O₂, F₂ and Cl₂, each have a shift that is fitted to measured formation enthalpies.", "The density takes Pu's mass number as 244.", "A label such as O1 counts that element's sites, in the structure's order.", "The formation energy is relative to uranium's fitted energy, Pu's fitted energy and O₂'s fitted energy.", "Our list of phases has no other structure of this formula, so none was compared.", "The moments on uranium and plutonium are the spins alone, without the orbital moment, which opposes the spin and is usually as large or larger. The real moments on uranium and plutonium, and their order, may be quite different, or they may vanish.", "Uranium and plutonium have no stable isotopes, so this crystal is radioactive.", "The formation energy isn't corrected for spin–orbit coupling.", "In our tests on UO₂, CeO₂ and CeF₃, the gap in r²SCAN+U was about 1 to 3 eV too narrow (against the measured gaps in Chen and Kaltsoyannis, J. Phys. Chem. C 126, 11426, 2022; Lukens et al., Chemical Science, 2023; and Itoh et al., Journal of Luminescence, 2009).", "r²SCAN+U can choose the wrong magnetic order, or give one to a crystal that really has none."], "caution": "Some of these results are doubtful; see the notes after them.", "values": {"formation_energy_eV_per_atom": -3.632, "energy_above_hull_meV_per_atom": 2, "band_gap_eV": 0.3, "gap_is_direct": true, "least_direct_gap_eV": 0.3, "density_g_per_cm3": 11.47, "volume_Å3_per_atom": 13.27, "magnetic_order": "ferromagnetic", "kind_of_order_is_decided_in_this_method": true, "net_moment_μB_per_formula_unit": 18.0, "band_gap_with_spin_orbit_eV": 0.34, "dimensions_of_bonding": 3, "is_polar": false, "nearest_neighbours_Å": {"Pu–O": 2.34, "U–O": 2.34}, "neighbours": {"U": "8 O at 2.34 Å [UO₈ cube]", "Pu": "8 O (2 at 2.34 and 6 at 2.35 Å) [PuO₈ cube]", "O1": "4 Pu at 2.34 Å", "O2": "1 U at 2.34 Å and 3 Pu at 2.35 Å"}, "shortest_distances_of_other_pairs_Å": {"Pu–Pu": 3.82, "U–Pu": 3.83}, "lowest_mixture_of_other_formulas": [{"formula": "UPu3O8", "space_group": "Cmmm", "share_of_atoms": 0.8, "formation_energy_eV_per_atom": -3.639, "structure_is_by_analogy": true}, {"formula": "PuO2", "space_group": "Fm-3m", "share_of_atoms": 0.2, "formation_energy_eV_per_atom": -3.613, "structure_is_from": "the Materials Project"}], "energy_above_that_mixture_meV_per_atom": 2}, "structure": {"cell": {"a": 8.568, "c": 5.421}, "sites": [["U", "2a", 0, 0, 0], ["Pu", "8h", 0.1997, 0.4004, 0], ["O", "4d", 0, 0.5, 0.25], ["O", "16i", 0.1004, 0.1991, 0.2493]], "relaxed_in": "r²SCAN+U (U = 1 eV on uranium and 1 eV on Pu)", "before_relaxation": {"source": "a calculated one from the Alexandria database", "space_group": "I4/m", "cell": {"a": 8.531, "c": 5.395}, "sites": [["U", "2a", 0, 0, 0], ["Pu", "8h", 0.1991, 0.4009, 0], ["O", "4d", 0, 0.5, 0.25], ["O", "16i", 0.0992, 0.1941, 0.2443]]}}, "notes_on_the_results": {"notes": ["Through its 8 O, U shares edges with 12 Pu. Through its 8 O, Pu shares edges with 3 U and 9 Pu.", "The relaxed crystal is itself among the listed phases, one from Alexandria.", "An order of the f orbitals strains the crystal by up to 0.3% and shifts atoms by up to 0.05 Å, which is averaged out in the structure that is given. Before that averaging, Pu has 8 O at 2.32 to 2.39 Å; U has 8 O at 2.32 to 2.36 Å.", "Occupations of the f shells' natural orbitals, out of 1 for each spin, with U = 1 eV on Pu and 1 eV on uranium: U, majority 0.91, 0.85, 0.19, 0.09, 0.07, 0.06, 0.05 and minority 0.14, 0.06 × 2, 0.05 × 3, 0.04; Pu, majority 0.99 × 3, 0.98, 0.20, 0.16, 0.12 and minority 0.14, 0.06 × 2, 0.05, 0.04 × 3. These 5f orbitals are found without spin–orbit coupling, which would mix them, so the real states are combinations of them.", "The electrons with a U may settle in several states, and this is the lowest that a search found in this cell. The orbitals with a U have less symmetry than the starting structure, and the atoms were free to follow.", "The band gap is direct, at the zone-boundary point k = (0.5, 0, 0.5). Both edges of the gap belong to the majority spin. Here k is in the reciprocal axes of the conventional cell.", "Spin–orbit coupling changes the gap by at most a third, and on average narrows the direct gaps by under a third of the least one, so the bands are taken not to be inverted by it."]}, "run_times": {"relaxation_and_ground_state": ["The learned potential PET-OMat, first guess at the structure, which DFT may not use (15 atoms): 11 s on 4 vCPUs (AMD EPYC).", "r²SCAN+U single point, 8 runs (15 atoms, spin-polarised): from 69 s (36 k-points, light settings) to 4.1 min (45 k-points) on 4 vCPUs, summing to 23 min.", "r²SCAN+U single point, 48 runs (spin-polarised): from 40 s (15 atoms, 60 k-points) to 50 min (15 atoms, 288 k-points) on 16 vCPUs, summing to 5.1 h.", "r²SCAN+U single point, 4 runs (spin-polarised): from 31 min (30 atoms, 120 k-points) to 43 min (60 atoms, 36 k-points, light settings) on 32 vCPUs (Intel Xeon), summing to 2.4 h.", "r²SCAN+U search for the lowest filling of the orbitals, 3 runs (15 atoms, 3×3×3 k-mesh, spin-polarised, light settings): 7.0 to 8.9 min each on 4 vCPUs (Intel Xeon), summing to 24 min.", "r²SCAN+U relaxation, with its SCF unconverged, 5 runs (spin-polarised): from 2.4 min (15 atoms, 120 k-points) to 7.7 min (30 atoms, 60 k-points) on 16 vCPUs, summing to 27 min.", "r²SCAN+U relaxation, 5 runs (15 atoms, spin-polarised): from 4.3 min (120 k-points, 4 steps) to 66 min (256 k-points, 11 steps) on 16 vCPUs, summing to 1.9 h.", "r²SCAN+U relaxation, 3 runs (spin-polarised): from 15 min (15 atoms, 252 k-points, 2 steps) to 26 min (30 atoms, 60 k-points, 6 steps) on 32 vCPUs (Intel Xeon), summing to 59 min.", "r²SCAN+U single point, with its SCF unconverged, 3 runs (spin-polarised): from 9.7 min (30 atoms, 72 k-points, light settings) to 29 min (60 atoms, 36 k-points, light settings) on 16 vCPUs (Intel Xeon), summing to 56 min.", "r²SCAN+U single point with band energies, 4 runs (15 atoms, spin-polarised): from 78 s (80 k-points, bands at 18 k-points) to 4.1 min (280 k-points, bands at 328 k-points) on 16 vCPUs (Intel Xeon), summing to 12 min.", "r²SCAN+U+SOC single point with band energies, 2 runs (15 atoms, 80 k-points): 12 min (bands at 18 k-points) and 31 min (with a search for the band edges over many further k-points) on 16 vCPUs (Intel Xeon).", "Together these used 260 vCPU-hours."]}}